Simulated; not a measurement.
{"formula": "LaSb3", "space_group": "Pm-3m", "property": "relaxed structure and formation energy", "method": {"name": "r²SCAN+rVV10", "program": "dft"}, "notes": ["A learned potential took the relaxation's first steps, and DFT finished it. No distortion of lower symmetry was looked for, except any that an order of spins or orbitals brings, so the crystal may be unstable against one.", "The values with spin–orbit coupling rest on a further run, with no atom moved. All the others leave it out.", "The hull is built from a list of measured and predicted phases of these elements, in the same method. Most of those were relaxed by a learned potential and then loosely by DFT, which in a few left the potential's cell as it was.", "The states at the Fermi level are averaged over about 0.1 eV.", "The formation energy is relative to double hcp La and rhombohedral Sb.", "Our list of phases has no other structure of this formula, so none was compared."], "structure": {"cell": {"a": 4.812}, "sites": [["La", "1a", 0, 0, 0], ["Sb", "3c", 0, 0.5, 0.5]], "relaxed_in": "r²SCAN+rVV10", "before_relaxation": {"source": "a calculated one from the Alexandria database", "space_group": "Pm-3m", "cell": {"a": 4.839}, "sites": [["La", "1a", 0, 0, 0], ["Sb", "3c", 0, 0.5, 0.5]]}}, "values": {"formation_energy_eV_per_atom": -0.674, "energy_above_hull_meV_per_atom": 109, "cohesive_energy_eV_per_atom": 3.83, "band_gap_eV": 0.0, "states_at_fermi_level_per_eV_per_atom": 0.56, "unenhanced_sommerfeld_coefficient_mJ_per_K2_per_mol_of_atoms": 1.31, "density_g_per_cm3": 7.51, "volume_Å3_per_atom": 27.86, "magnetic_order": "none", "formation_energy_with_spin_orbit_eV_per_atom": -0.675, "band_gap_with_spin_orbit_eV": 0.0, "states_at_fermi_level_with_spin_orbit_per_eV_per_atom": 0.58, "dimensions_of_bonding": 3, "is_polar": false, "nearest_neighbours_Å": {"La–Sb": 3.4}, "neighbours": {"La": "12 Sb at 3.40 Å [cuboctahedron]", "Sb": "4 La at 3.40 Å and 8 Sb at 3.40 Å [cuboctahedron]"}, "lowest_mixture_of_other_formulas": [{"formula": "LaSb2", "space_group": "Cmce", "share_of_atoms": 0.75, "formation_energy_eV_per_atom": -1.043, "structure_is_from": "the Materials Project"}, {"formula": "Sb", "share_of_atoms": 0.25}], "energy_above_that_mixture_meV_per_atom": 109}, "notes_on_the_results": {"notes": ["The relaxed crystal is itself among the listed phases, one built by analogy with a form of LaBi₃.", "No moments survive from a start with parallel spins."], "on_the_method": {"known_error": "On compounds with a large volume per atom in our tests, it missed measured formation enthalpies by 0.06 eV per atom and volumes by 1.7% on average. Its competing phases and elements may have used any of our builds. Put on one zero, their energies agreed within 0.13 meV per atom in nine of ten, but about one magnetic run in fifty ended in another state."}}, "run_times": {"relaxation_and_ground_state": ["The learned potential PET-MAD, first guess at the structure, which DFT may not use (4 atoms): 15 s on 4 vCPUs (AMD EPYC).", "r²SCAN+rVV10 single point, 3 runs (4 atoms): from 5 s (250 k-points, light settings) to 7 s (250 k-points, spin-polarised, light settings) on 4 vCPUs (AMD EPYC), summing to 19 s.", "r²SCAN+rVV10 relaxation (4 atoms, 500 k-points, 2 steps): 7 s on 4 vCPUs (AMD EPYC).", "r²SCAN+rVV10 relaxation (4 atoms, 2,048 k-points, 4 steps): 8 s on 16 vCPUs (AMD EPYC).", "r²SCAN+rVV10 single point with band energies (4 atoms, 500 k-points, bands at 85 k-points): 6 s on 4 vCPUs (AMD EPYC).", "r²SCAN+rVV10 single point with density of states (4 atoms, 1,372 k-points): 9 s on 4 vCPUs (AMD EPYC).", "r²SCAN+rVV10+SOC single point with density of states (4 atoms, 1,372 k-points): 8 s on 16 vCPUs (AMD EPYC).", "Together these used 8.0 vCPU-minutes."]}}